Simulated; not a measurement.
{"formula": "YPt2Sn2", "space_group": "P4/nmm", "property": "relaxed structure and formation energy", "method": {"name": "r²SCAN", "program": "our DFT code", "known_error": "On alloys and other crystals with few anions or none in our tests, it missed measured formation enthalpies by 0.05 eV per atom and volumes by 1.5% on average. Its competing phases and elements may have used any of our builds. Put on one zero, their energies agreed within 0.13 meV per atom in nine of ten, but about one magnetic run in fifty ended in another state."}, "notes": ["A learned potential took the relaxation's first steps, and DFT finished it. No distortion of lower symmetry was looked for, except any that an order of spins or orbitals brings, so the crystal may be unstable against one.", "The values with spin–orbit coupling rest on a further run, with no atom moved. All the others leave it out. In our tests on six compounds, our DFT code and VASP differed by 0.01 eV per atom on average in the coupling's effect on the formation energy.", "The hull is built from a list of measured and predicted phases of these elements, in the same method. Most of those were relaxed by a learned potential and then loosely by DFT, which in a few left the potential's cell as it was.", "In our tests the cohesive energies of 22 transition metals missed by 0.4 eV per atom on average, and a compound carries its elements' errors in proportion.", "The states at the Fermi level are averaged over about 0.1 eV.", "A label such as Pt1 counts that element's sites, in the structure's order.", "The formation energy is relative to hcp Y (ferromagnetic in r²SCAN, unlike the real metal; the moments lower that metal by about 40 meV per Y atom), fcc Pt and grey Sn.", "r²SCAN puts grey tin, the reference for Sn, about 0.1 eV per atom too far below white tin, the metal (against the real difference in Mehl et al., arXiv:2010.07168). So a metal's formation energy can be about 0.1 eV too high for each Sn atom, as our fit to measured intermetallics also finds, with a wide scatter. That changes its energy above the hull only where elemental Sn is a competing phase."], "caution": "Some of these results are doubtful; see the notes after them.", "values": {"formation_energy_eV_per_atom": -0.829, "energy_above_hull_meV_per_atom": 123, "cohesive_energy_eV_per_atom": 5.23, "band_gap_eV": 0.0, "states_at_fermi_level_per_eV_per_atom": 0.49, "unenhanced_sommerfeld_coefficient_mJ_per_K2_per_mol_of_atoms": 1.15, "density_g_per_cm3": 10.94, "volume_Å3_per_atom": 21.75, "magnetic_order": "none", "formation_energy_with_spin_orbit_eV_per_atom": -0.804, "band_gap_with_spin_orbit_eV": 0.0, "states_at_fermi_level_with_spin_orbit_per_eV_per_atom": 0.48, "dimensions_of_bonding": 3, "is_polar": false, "nearest_neighbours_Å": {"Pt–Sn": 2.56, "Y–Sn": 3.35}, "neighbours": {"Y": "8 Sn (4 at 3.35 and 4 at 3.67 Å) and 8 Pt (4 at 3.38 and 4 at 3.48 Å) [1 more Sn at 3.97 Å]", "Pt1": "4 Sn at 2.65 Å, 4 Pt at 3.16 Å and 4 Y at 3.38 Å", "Pt2": "5 Sn (1 at 2.56 and 4 at 2.67 Å) and 4 Y at 3.48 Å", "Sn1": "4 Pt at 2.67 Å, 4 Sn at 3.16 Å and 4 Y at 3.67 Å [distorted cuboctahedron]", "Sn2": "5 Pt (1 at 2.56 and 4 at 2.65 Å) and 4 Y at 3.35 Å [1 more Y at 3.97 Å]"}, "lowest_mixture_of_other_formulas": [{"formula": "YPtSn", "space_group": "P-62m", "share_of_atoms": 0.6, "formation_energy_eV_per_atom": -1.183, "structure_is_by_analogy": true}, {"formula": "PtSn", "space_group": "P6_3/mmc", "share_of_atoms": 0.4, "formation_energy_eV_per_atom": -0.607, "structure_is_from": "the Materials Project"}], "energy_above_that_mixture_meV_per_atom": 123}, "structure": {"origin_choice": 2, "cell": {"a": 4.466, "c": 10.906}, "sites": [["Y", "2c", 0.25, 0.25, 0.2326], ["Pt", "2a", 0.75, 0.25, 0], ["Pt", "2c", 0.25, 0.25, 0.6339], ["Sn", "2b", 0.75, 0.25, 0.5], ["Sn", "2c", 0.25, 0.25, 0.8687]], "relaxed_in": "r²SCAN", "before_relaxation": {"source": "a calculated one from the Open Quantum Materials Database", "space_group": "P4/nmm", "origin_choice": 2, "cell": {"a": 4.525, "c": 10.815}, "sites": [["Y", "2c", 0.25, 0.25, 0.2322], ["Pt", "2a", 0.75, 0.25, 0], ["Pt", "2c", 0.25, 0.25, 0.6325], ["Sn", "2b", 0.75, 0.25, 0.5], ["Sn", "2c", 0.25, 0.25, 0.8696]]}}, "notes_on_the_results": {"notes": ["Another structure of this formula, one built by analogy with a form of YPt₂Ge₂, in space group P2_1/m, lies 9 meV per atom below the crystal. That structure has a formation energy of −0.838 eV per atom and 21.9 Å³ per atom, and is listed with 10 atoms in its primitive cell. On its own mesh of k-points, that structure's gap is zero in r²SCAN.", "The relaxed crystal is itself among the listed phases, one built by analogy with a form of YPt₂Si₂.", "No lower state came from starting with parallel or opposed spins."]}, "run_times": {"relaxation_and_ground_state": ["The learned potential PET-MAD, first guess at the structure, which DFT may not use (10 atoms): 13 s on 4 vCPUs (Intel Xeon).", "Our DFT code, r²SCAN single point, 8 runs: from 6 s (10 atoms, 144 k-points, light settings) to 30 s (20 atoms, 72 k-points, spin-polarised, light settings) on 4 vCPUs (Intel Xeon), summing to 2.1 min.", "Our DFT code, r²SCAN single point, 2 runs (20 atoms, 72 k-points, spin-polarised, light settings): 16 to 22 s each on 16 vCPUs (Intel Xeon).", "Our DFT code, r²SCAN relaxation, 2 runs (10 atoms): 12 s (196 k-points, 6 steps) and 21 s (384 k-points, 5 steps) on 16 vCPUs (Intel Xeon).", "Our DFT code, r²SCAN single point with band energies (10 atoms, 196 k-points, bands at 121 k-points): 17 s on 16 vCPUs (Intel Xeon).", "Our DFT code, r²SCAN single point with density of states (10 atoms, 147 k-points, 1,176-point k-mesh for the density of states): 10 s on 16 vCPUs (Intel Xeon).", "Our DFT code, r²SCAN+SOC single point with density of states (10 atoms, 147 k-points, 1,176-point k-mesh for the density of states): 43 s on 16 vCPUs (Intel Xeon).", "Together these used 47 vCPU-minutes."]}}